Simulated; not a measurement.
{"material": "amorphous SiO₂/largely crystalline HfO₂ with an oxide layer of 75% Ba and 25% Ag", "family": "dipole layers between amorphous silica and largely crystalline hafnia", "design": {"dopant": "Ba", "codopant": "Ag", "share": 25}, "added_cations_1e14_per_cm2": {"Ag": 1.81, "Ba": 5.44}, "method": "Learned potentials made this structure. NEP89 quenched the two films, and PET-MAD relaxed them, and then, with every mass set to 25 u, melted the middle of the stack at 5000 K, held it at 3200 K for 4.5 ps, cooled it to 1400 K in 9 ps and then to 100 K, and relaxed it. r²SCAN at 500 eV (PAW, Γ point, dipole correction) then relaxed it for up to 12 steps, towards 0.12 eV/Å. Atoms tagged 0 stayed where the potentials put them, and those tagged 2 moved as one body. The undoped stacks' and crystalline oxides' values were calculated beforehand in the DFT code, with the same PAW files. A threshold shift is the vacuum step of a blank, which is the same stack with a layer of HfO₂, less this stack's.", "check_against_measurements": "This method missed its check: for six elements, differences between mean shifts were 0.32 V off, where 0.25 was allowed and predicting no change gives 0.44. That supports a large change's direction, and not its size. The other quantities are unchecked. No measured shift was compared for Ag. No measured shift was compared for Ba.", "limits": "There is no silicon channel, gate metal or fixed charge, and the layer was put at the interface by hand. The potentials have no explicit long-range electrostatics. PET-MAD's energies favour large dipoles more than r²SCAN's do, so it probably exaggerates differences between layers. The slab's free faces can set its gap. The melt's height is fixed by an assumed volume for each oxide, which the added thickness mostly repeats.", "note": "This is one small glass. Its step scatters from glass to glass by 0.6 to 1.2 V, depending on the layer, so only the mean of many is a prediction. A state's shares are as the DFT code divides it among the atoms, and another division would give other shares.", "zero_of_the_shifts": "The blank only adds HfO₂ to HfO₂, which should shift nothing, yet its vacuum step lies 0.26 ± 0.05 V from that of the stack with no layer, for an unknown cause. So the zero of these shifts is unsure by about that much, and those from the blank were mostly more negative than the measured ones.", "threshold_shift_of_all_cells_V": {"mean": -1.365, "standard_error": 0.095, "cells": 126, "mean_from_the_stack_with_no_layer": -1.102}, "r2SCAN": {"vacuum_step_hafnia_less_silica_eV": -0.999, "slab_gap_eV": 3.341, "highest_filled_state_shares": {"O": 0.42, "Si": 0.03, "Hf": 0.0, "Ba": 0.01, "Ag": 0.55}, "lowest_empty_state_shares": {"O": 0.39, "Si": 0.0, "Hf": 0.61, "Ba": 0.0, "Ag": 0.0}, "threshold_shift_V": -0.641, "largest_force_left_eV_per_angstrom": 0.11, "dopants": {"Ag": {"effective_coordination_number": 2.76, "oxygen_bond_angstrom": 2.229, "share_of_its_oxygens_on_Si": 0.8, "share_of_its_oxygens_on_Hf": 0.2}, "Ba": {"effective_coordination_number": 6.22, "oxygen_bond_angstrom": 2.764, "share_of_its_oxygens_on_Si": 0.51, "share_of_its_oxygens_on_Hf": 0.57}}, "Si_O_Si_bridges": 43, "oxygens_on_one_Si": 10, "O_O_bonds": 0}, "HSE06_on_that_structure": {"vacuum_step_hafnia_less_silica_eV": -1.123, "slab_gap_eV": 4.439}, "structure_from_the_learned_potentials": {"cell_angstrom": [10.5, 10.5, 29.0], "elements": "O O Si O Si O Si O O O O Si O Si O O Si O O O O O O Si O O O O Si O O O Si Si Si O O Si O O Si O Si O O Si Si O O Si O Si Si O Si Si O O O O O O O O O O O Si O O Si Si O O Hf Hf O O O Hf Hf O O O O Hf Hf O Hf O Hf Hf O O O O O O O Hf Hf O O O O O O O O O Hf Hf O O O Hf Hf O O Hf O Hf O O O O Hf O Hf Hf O Hf Hf O O O O O Hf O Hf O O O Ba Ag O Ba O O O O Ba O Ba Ba O Ba Ag", "tags": "000011001110110101010000001100001000010110110011101011110100011001001010111221221112122122212111212211112111122112121222212221112221122212121221111111111111111", "positions_angstrom": [[2.664, 7.051, 7.313], [5.564, 3.476, 7.785], [6.219, 0.589, 6.815], [2.446, 10.055, 8.725], [4.182, 4.403, 11.471], [7.446, 9.776, 9.825], [6.163, 3.412, 6.284], [1.375, 8.033, 5.28], [6.545, 2.343, 12.563], [6.485, 7.336, 10.077], [0.429, 5.908, 10.246], [8.824, 4.387, 7.102], [5.177, 5.685, 11.454], [3.255, 0.321, 14.228], [7.292, 1.156, 7.927], [8.965, 7.575, 10.246], [5.41, 6.345, 5.791], [3.899, 7.135, 9.654], [6.736, 7.254, 5.481], [9.829, 0.118, 9.21], [0.376, 8.959, 7.532], [8.032, 5.595, 7.782], [9.531, 3.603, 8.342], [0.558, 3.048, 8.364], [3.46, 4.846, 8.363], [6.916, 9.828, 6.08], [4.308, 3.669, 12.903], [2.609, 1.502, 15.178], [0.179, 8.973, 5.934], [4.008, 6.889, 5.097], [3.392, 2.081, 8.385], [5.607, 4.732, 5.467], [1.123, 4.602, 10.918], [7.649, 8.38, 6.272], [3.836, 6.4, 8.24], [9.908, 4.815, 5.962], [5.872, 1.86, 5.818], [7.997, 1.661, 12.13], [5.21, 6.528, 7.389], [0.851, 8.61, 10.085], [9.575, 4.149, 13.236], [7.77, 8.082, 7.883], [5.036, 7.211, 10.816], [0.23, 7.518, 12.385], [9.162, 8.438, 5.635], [3.307, 0.58, 7.762], [7.702, 8.213, 9.462], [9.116, 2.614, 12.838], [0.446, 4.29, 12.336], [0.934, 4.253, 5.856], [2.675, 4.888, 11.255], [4.21, 3.451, 8.648], [8.211, 0.605, 9.268], [4.374, 1.049, 13.234], [0.744, 9.702, 8.892], [5.213, 2.432, 13.496], [0.987, 2.714, 5.235], [4.661, 3.455, 10.23], [1.383, 4.032, 7.386], [1.86, 5.415, 5.223], [4.829, 0.07, 7.511], [1.044, 3.295, 9.899], [8.082, 1.763, 10.449], [2.594, 0.757, 6.307], [7.766, 3.491, 6.303], [8.996, 5.04, 18.647], [0.278, 0.039, 5.427], [2.464, 6.873, 5.693], [4.731, 8.322, 11.864], [0.528, 1.597, 7.616], [10.485, 7.407, 10.842], [1.073, 1.298, 6.086], [8.411, 5.138, 12.764], [5.236, 6.882, 20.354], [0.336, 5.14, 19.331], [2.492, 8.639, 23.483], [1.021, 8.642, 22.089], [9.063, 1.724, 18.72], [8.992, 8.65, 21.882], [2.494, 1.638, 23.482], [9.143, 8.567, 19.612], [0.665, 4.733, 17.36], [8.357, 9.477, 15.346], [1.346, 10.391, 23.903], [10.418, 10.291, 20.22], [2.493, 5.136, 23.48], [10.41, 3.389, 22.367], [2.364, 5.696, 19.312], [7.746, 5.141, 23.467], [3.791, 6.888, 23.852], [5.156, 6.89, 22.377], [4.313, 1.638, 19.658], [3.79, 10.389, 23.858], [9.554, 8.887, 17.764], [2.042, 10.008, 13.599], [7.788, 3.346, 16.518], [8.993, 1.64, 21.885], [6.323, 2.064, 18.903], [1.024, 5.138, 22.084], [5.154, 10.39, 22.379], [0.466, 1.502, 19.275], [4.927, 4.609, 17.61], [5.001, 10.335, 20.211], [7.551, 7.575, 18.884], [3.738, 8.644, 21.897], [8.849, 6.601, 16.094], [10.453, 7.041, 20.16], [4.656, 3.519, 20.237], [4.221, 1.828, 17.592], [6.268, 8.641, 22.083], [5.157, 3.389, 22.376], [9.221, 4.791, 16.715], [0.362, 3.306, 20.189], [6.27, 1.638, 22.09], [0.809, 1.396, 17.303], [10.411, 6.89, 22.365], [5.877, 8.578, 19.292], [9.043, 6.893, 23.835], [6.6, 10.388, 23.901], [7.745, 8.641, 23.468], [8.996, 5.142, 21.882], [7.787, 8.245, 16.702], [1.346, 3.39, 23.903], [9.041, 10.393, 23.845], [3.742, 1.637, 21.896], [4.376, 7.412, 18.233], [2.648, 0.692, 17.033], [2.996, 6.902, 15.483], [7.748, 1.639, 23.473], [10.408, 10.393, 22.37], [3.79, 3.385, 23.852], [5.904, 3.022, 17.05], [7.763, 1.346, 20.027], [6.27, 5.141, 22.082], [6.601, 3.393, 23.898], [1.348, 6.887, 23.898], [2.616, 9.269, 17.176], [9.041, 3.391, 23.838], [4.282, 8.098, 16.32], [3.742, 5.136, 21.896], [4.264, 5.419, 19.392], [1.024, 1.641, 22.088], [6.602, 6.892, 23.896], [7.572, 9.949, 19.899], [0.613, 8.072, 14.783], [2.575, 8.958, 11.712], [2.47, 0.918, 19.238], [2.57, 4.446, 15.631], [4.212, 9.897, 15.192], [10.045, 4.134, 14.793], [6.046, 9.242, 17.443], [6.118, 7.472, 15.514], [6.37, 9.33, 13.526], [8.211, 0.236, 12.727], [9.372, 1.26, 15.421], [7.669, 4.784, 10.107], [5.414, 2.731, 15.072], [2.261, 8.468, 19.624], [7.143, 6.107, 14.179]]}, "structure_after_r2SCAN": {"cell_angstrom": [10.5, 10.5, 29.0], "elements": "O O Si O Si O Si O O O O Si O Si O O Si O O O O O O Si O O O O Si O O O Si Si Si O O Si O O Si O Si O O Si Si O O Si O Si Si O Si Si O O O O O O O O O O O Si O O Si Si O O Hf Hf O O O Hf Hf O O O O Hf Hf O Hf O Hf Hf O O O O O O O Hf Hf O O O O O O O O O Hf Hf O O O Hf Hf O O Hf O Hf O O O O Hf O Hf Hf O Hf Hf O O O O O Hf O Hf O O O Ba Ag O Ba O O O O Ba O Ba Ba O Ba Ag", "tags": "000011001110110101010000001100001000010110110011101011110100011001001010111221221112122122212111212211112111122112121222212221112221122212121221111111111111111", "positions_angstrom": [[2.664, 7.051, 7.313], [5.564, 3.476, 7.785], [6.219, 0.589, 6.815], [2.446, 10.055, 8.725], [4.174, 4.368, 11.459], [7.461, 9.753, 9.803], [6.163, 3.412, 6.284], [1.375, 8.033, 5.28], [6.396, 1.991, 12.391], [6.483, 7.337, 10.111], [0.446, 5.862, 10.19], [8.824, 4.387, 7.102], [5.176, 5.64, 11.445], [2.992, 0.229, 14.046], [7.292, 1.156, 7.927], [8.972, 7.528, 10.245], [5.41, 6.345, 5.791], [3.919, 7.124, 9.657], [6.736, 7.254, 5.481], [9.847, 0.097, 9.199], [0.376, 8.959, 7.532], [8.032, 5.595, 7.782], [9.531, 3.603, 8.342], [0.558, 3.048, 8.364], [3.46, 4.846, 8.363], [6.916, 9.828, 6.08], [4.318, 3.563, 12.853], [2.446, 1.422, 15.033], [0.179, 8.973, 5.934], [4.008, 6.889, 5.097], [3.392, 2.081, 8.385], [5.607, 4.732, 5.467], [1.132, 4.565, 10.876], [7.649, 8.38, 6.272], [3.836, 6.4, 8.24], [9.908, 4.815, 5.962], [5.872, 1.86, 5.818], [7.943, 1.543, 12.005], [5.21, 6.528, 7.389], [0.852, 8.573, 10.076], [9.544, 4.071, 13.109], [7.77, 8.082, 7.883], [5.034, 7.18, 10.838], [0.309, 7.396, 12.351], [9.162, 8.438, 5.635], [3.307, 0.58, 7.762], [7.712, 8.184, 9.469], [8.951, 2.592, 12.708], [0.432, 4.154, 12.248], [0.934, 4.253, 5.856], [2.673, 4.87, 11.256], [4.21, 3.451, 8.648], [8.234, 0.564, 9.222], [4.082, 0.914, 12.992], [0.767, 9.67, 8.905], [5.074, 2.183, 13.318], [0.987, 2.714, 5.235], [4.665, 3.432, 10.22], [1.383, 4.032, 7.386], [1.86, 5.415, 5.223], [4.829, 0.07, 7.511], [1.089, 3.254, 9.874], [8.07, 1.74, 10.361], [2.594, 0.757, 6.307], [7.766, 3.491, 6.303], [8.975, 4.595, 18.491], [0.278, 0.039, 5.427], [2.464, 6.873, 5.693], [4.695, 8.24, 11.938], [0.528, 1.597, 7.616], [10.511, 7.36, 10.798], [1.073, 1.298, 6.086], [8.477, 5.143, 12.593], [5.267, 6.411, 20.085], [0.338, 4.682, 19.101], [2.538, 8.154, 23.226], [1.068, 8.157, 21.832], [9.063, 1.286, 18.568], [9.039, 8.165, 21.625], [2.54, 1.152, 23.225], [9.183, 8.09, 19.34], [0.604, 4.431, 17.119], [8.432, 9.191, 15.154], [1.392, 9.905, 23.647], [10.471, 9.773, 19.961], [2.539, 4.65, 23.223], [10.456, 2.903, 22.11], [2.414, 5.186, 19.005], [7.793, 4.655, 23.21], [3.837, 6.402, 23.596], [5.202, 6.404, 22.12], [4.327, 1.171, 19.412], [3.836, 9.903, 23.601], [9.64, 8.38, 17.498], [1.69, 9.938, 13.578], [7.798, 2.94, 16.29], [9.039, 1.154, 21.628], [6.322, 1.552, 18.635], [1.071, 4.652, 21.827], [5.2, 9.904, 22.123], [0.467, 1.02, 19.049], [5.01, 4.188, 17.382], [5.04, 9.876, 19.968], [7.553, 7.173, 18.568], [3.785, 8.158, 21.64], [8.647, 6.223, 15.907], [10.5, 6.577, 19.915], [4.709, 3.047, 19.989], [4.181, 1.477, 17.373], [6.314, 8.155, 21.827], [5.203, 2.903, 22.12], [9.128, 4.433, 16.538], [0.428, 2.84, 19.936], [6.317, 1.152, 21.833], [0.779, 0.934, 17.094], [10.458, 6.404, 22.109], [5.889, 8.133, 19.05], [9.09, 6.407, 23.578], [6.646, 9.902, 23.645], [7.792, 8.155, 23.212], [9.042, 4.656, 21.625], [7.737, 7.958, 16.462], [1.392, 2.904, 23.647], [9.088, 9.907, 23.588], [3.788, 1.151, 21.639], [4.395, 7.021, 17.947], [2.645, 0.318, 16.794], [2.98, 6.631, 15.241], [7.794, 1.153, 23.216], [10.454, 9.907, 22.113], [3.837, 2.9, 23.596], [5.944, 2.57, 16.837], [7.738, 0.864, 19.812], [6.317, 4.655, 21.826], [6.647, 2.908, 23.641], [1.395, 6.401, 23.641], [2.555, 8.871, 16.993], [9.087, 2.906, 23.581], [4.204, 7.841, 16.107], [3.788, 4.65, 21.64], [4.309, 4.932, 19.158], [1.07, 1.155, 21.831], [6.648, 6.406, 23.64], [7.622, 9.465, 19.673], [0.492, 7.701, 14.951], [2.509, 8.166, 12.273], [2.489, 0.45, 18.984], [2.644, 4.147, 15.584], [3.942, 9.81, 15.056], [10.02, 3.96, 14.641], [6.015, 8.945, 17.243], [6.045, 7.373, 15.207], [6.32, 9.42, 13.515], [8.3, 0.138, 12.587], [9.777, 0.906, 14.823], [7.631, 4.728, 10.083], [5.37, 2.3, 14.886], [2.291, 8.01, 19.391], [7.077, 6.076, 13.866]]}, "run_times": ["melt and quench of 2 cells with the learned potential PET-MAD, 64 runs (159 atoms): 2,078 to 5,082 s each on 4 vCPUs (AMD EPYC, Intel Xeon).", "r²SCAN relaxation, 126 runs (159 atoms): 127 to 819 s each on 16 vCPUs (AMD EPYC, Intel Xeon).", "HSE06 single point, 4 runs (159 atoms): 568 to 1,014 s each on 16 vCPUs (AMD EPYC, Intel Xeon)."]}